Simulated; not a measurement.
{"material": "amorphous SiO₂/largely crystalline HfO₂ with an oxide layer of 75% Y and 25% Lu", "family": "dipole layers between amorphous silica and largely crystalline hafnia", "design": {"dopant": "Y", "codopant": "Lu", "share": 25}, "added_cations_1e14_per_cm2": {"Lu": 1.81, "Y": 5.44}, "method": "Learned potentials made this structure. NEP89 quenched the two films, and PET-MAD relaxed them, and then, with every mass set to 25 u, melted the middle of the stack at 5000 K, held it at 3200 K for 4.5 ps, cooled it to 1400 K in 9 ps and then to 100 K, and relaxed it. r²SCAN at 500 eV (PAW, Γ point, dipole correction) then relaxed it for up to 12 steps, towards 0.12 eV/Å. Atoms tagged 0 stayed where the potentials put them, and those tagged 2 moved as one body. The undoped stacks' and crystalline oxides' values were calculated beforehand in the DFT code, with the same PAW files. A threshold shift is the vacuum step of a blank, which is the same stack with a layer of HfO₂, less this stack's.", "check_against_measurements": "This method missed its check: for six elements, differences between mean shifts were 0.32 V off, where 0.25 was allowed and predicting no change gives 0.44. That supports a large change's direction, and not its size. The other quantities are unchecked. No measured shift was compared for Lu. Measured with Y alone, in other stacks: −0.14 V for 0.1 nm of its oxide, and −0.22 V for 0.7 nm (Zheng et al., IEEE Transactions on Electron Devices, 2022).", "limits": "There is no silicon channel, gate metal or fixed charge, and the layer was put at the interface by hand. The potentials have no explicit long-range electrostatics. PET-MAD's energies favour large dipoles more than r²SCAN's do, so it probably exaggerates differences between layers. The slab's free faces can set its gap. The melt's height is fixed by an assumed volume for each oxide, which the added thickness mostly repeats.", "note": "This is one small glass. Its step scatters from glass to glass by 0.6 to 1.2 V, depending on the layer, so only the mean of many is a prediction. A state's shares are as the DFT code divides it among the atoms, and another division would give other shares.", "zero_of_the_shifts": "The blank only adds HfO₂ to HfO₂, which should shift nothing, yet its vacuum step lies 0.26 ± 0.05 V from that of the stack with no layer, for an unknown cause. So the zero of these shifts is unsure by about that much, and those from the blank were mostly more negative than the measured ones.", "threshold_shift_of_all_cells_V": {"mean": -0.288, "standard_error": 0.077, "cells": 128, "mean_from_the_stack_with_no_layer": -0.024}, "r2SCAN": {"vacuum_step_hafnia_less_silica_eV": -0.97, "slab_gap_eV": 3.881, "highest_filled_state_shares": {"O": 0.93, "Si": 0.0, "Hf": 0.02, "Y": 0.01, "Lu": 0.03}, "lowest_empty_state_shares": {"O": 0.46, "Si": 0.0, "Hf": 0.35, "Y": 0.08, "Lu": 0.11}, "threshold_shift_V": -0.395, "largest_force_left_eV_per_angstrom": 0.116, "dopants": {"Lu": {"effective_coordination_number": 5.78, "oxygen_bond_angstrom": 2.222, "share_of_its_oxygens_on_Si": 0.25, "share_of_its_oxygens_on_Hf": 0.83}, "Y": {"effective_coordination_number": 4.87, "oxygen_bond_angstrom": 2.241, "share_of_its_oxygens_on_Si": 0.39, "share_of_its_oxygens_on_Hf": 0.57}}, "Si_O_Si_bridges": 42, "oxygens_on_one_Si": 12, "O_O_bonds": 0}, "structure_from_the_learned_potentials": {"cell_angstrom": [10.5, 10.5, 29.0], "elements": "O O O O O Si Si O Si Si Si Si O O O O O O Si O O O Si O Si Si O Si Si O O O O O O Si O O O O Si O O O O Si Si Si O O O Si Si Si O O O O O O O Si O O O Si O O Si Si O O Hf O O O Hf Hf O O O O Hf O O Hf O O Hf O Hf O O O Hf O O O O O Hf Hf O O O O O O O Hf O O O O O O O Hf Hf Hf Hf O O O O O Hf O O Hf Hf O O Hf Hf O O Hf Hf O Hf Hf O O O Y O Lu Y O Lu O Y O Y O O O Y O O O O Y", "tags": "00011101110100101100001110110011101000110001010010101100001001111000111112211211212111211122221112222112222221121112112221112222221211211211122111111111111111111111", "positions_angstrom": [[0.65, 7.372, 8.595], [7.923, 1.244, 8.823], [8.606, 9.774, 5.81], [2.934, 9.357, 19.584], [3.135, 10.138, 10.628], [8.357, 6.388, 9.752], [7.054, 9.508, 6.253], [7.589, 5.764, 11.041], [7.999, 2.861, 9.192], [4.962, 7.104, 12.058], [3.577, 5.791, 7.185], [5.714, 0.528, 13.789], [9.646, 9.429, 8.118], [1.666, 3.479, 5.258], [9.043, 7.83, 10.156], [0.365, 2.667, 7.356], [1.169, 3.837, 9.704], [2.144, 5.843, 11.007], [6.63, 6.561, 6.988], [2.725, 1.775, 6.88], [2.504, 6.864, 6.586], [7.392, 6.573, 8.433], [5.767, 5.176, 16.191], [6.124, 3.884, 12.487], [6.327, 4.713, 11.086], [6.426, 0.661, 8.561], [5.593, 0.342, 9.903], [10.283, 4.157, 10.441], [10.016, 9.482, 6.55], [9.395, 3.806, 5.486], [9.252, 2.897, 10.208], [9.596, 5.372, 9.591], [4.878, 0.574, 12.354], [0.58, 0.2, 6.367], [1.829, 1.555, 14.054], [1.262, 1.297, 7.37], [8.175, 3.65, 7.799], [7.003, 2.709, 5.559], [6.689, 3.576, 9.94], [5.112, 8.559, 11.29], [0.353, 3.848, 6.21], [1.536, 0.612, 8.798], [5.041, 6.431, 7.277], [2.563, 4.468, 13.244], [3.737, 4.37, 6.44], [2.311, 5.935, 12.62], [5.783, 1.675, 5.868], [3.136, 2.977, 5.874], [1.368, 1.36, 11.435], [4.432, 2.27, 5.141], [6.315, 4.047, 15.139], [7.929, 3.869, 6.212], [2.566, 4.64, 9.983], [1.637, 0.214, 10.351], [6.676, 9.743, 7.826], [6.801, 7.912, 6.083], [5.627, 1.62, 7.503], [6.175, 0.134, 5.427], [3.531, 7.018, 12.8], [0.434, 5.36, 6.826], [0.163, 8.031, 6.133], [10.266, 8.529, 9.321], [0.577, 9.399, 10.49], [5.121, 5.825, 11.016], [1.018, 6.722, 13.255], [0.928, 6.899, 7.039], [2.892, 5.455, 8.617], [7.207, 5.324, 6.101], [4.696, 10.09, 11.012], [6.959, 3.396, 13.819], [3.559, 3.546, 10.622], [6.881, 6.426, 16.184], [4.851, 0.209, 16.884], [1.547, 0.144, 21.846], [10.291, 8.25, 23.856], [6.07, 7.034, 13.209], [8.742, 0.376, 19.635], [3.294, 1.561, 22.329], [1.502, 7.422, 17.728], [10.461, 1.284, 20.189], [6.796, 0.191, 23.8], [10.404, 4.588, 15.872], [10.292, 6.809, 22.332], [5.604, 9.764, 18.644], [4.789, 7.201, 18.327], [8.93, 5.102, 19.822], [5.043, 7.924, 22.042], [3.402, 6.975, 20.317], [1.645, 0.446, 19.118], [3.404, 4.51, 19.515], [5.044, 9.397, 23.431], [8.555, 5.396, 21.846], [3.294, 0.192, 23.802], [8.54, 7.922, 22.044], [10.104, 3.037, 17.021], [0.393, 9.305, 19.488], [6.886, 4.355, 19.948], [6.79, 8.25, 23.859], [5.043, 2.675, 22.039], [6.795, 5.44, 23.801], [5.044, 4.147, 23.429], [1.514, 7.7, 19.666], [4.622, 0.781, 14.915], [10.296, 5.441, 23.806], [3.294, 5.442, 23.804], [3.294, 8.252, 23.856], [8.555, 0.144, 21.846], [1.546, 5.394, 21.847], [10.296, 0.19, 23.804], [1.676, 0.297, 15.641], [8.637, 4.183, 18.007], [8.544, 2.673, 22.044], [1.244, 2.745, 18.15], [2.982, 0.591, 17.35], [8.84, 7.395, 13.916], [1.543, 7.922, 22.045], [10.233, 6.7, 20.118], [5.14, 5.458, 19.551], [3.292, 6.812, 22.331], [6.791, 6.811, 22.332], [1.544, 9.397, 23.431], [5.42, 8.789, 16.161], [6.466, 7.108, 20.145], [8.138, 8.926, 16.166], [5.048, 0.148, 21.846], [10.296, 3.0, 23.853], [8.544, 9.396, 23.431], [6.792, 3.001, 23.855], [1.546, 2.672, 22.042], [1.546, 4.146, 23.431], [7.044, 2.832, 18.49], [3.296, 3.0, 23.856], [2.643, 9.168, 15.349], [1.827, 3.458, 19.926], [6.793, 1.563, 22.33], [8.669, 1.636, 17.988], [5.984, 1.731, 17.239], [8.547, 4.146, 23.43], [4.734, 8.596, 19.973], [10.367, 3.971, 20.184], [7.018, 7.879, 14.71], [10.295, 1.559, 22.329], [5.045, 5.397, 21.845], [2.876, 1.742, 20.173], [7.104, 1.512, 20.091], [10.369, 2.097, 13.074], [9.956, 1.839, 15.386], [6.781, 8.146, 17.795], [10.139, 8.745, 17.298], [9.402, 0.181, 13.057], [8.622, 0.25, 15.023], [4.35, 5.749, 15.762], [3.451, 7.519, 16.462], [6.73, 9.79, 13.943], [9.87, 5.378, 13.997], [10.446, 4.233, 12.046], [0.032, 9.536, 15.135], [6.815, 1.757, 13.898], [10.4, 8.71, 13.119], [5.772, 4.542, 17.709], [8.52, 3.642, 13.68], [8.426, 9.139, 18.742], [0.511, 0.203, 17.385], [3.172, 2.554, 12.508]]}, "structure_after_r2SCAN": {"cell_angstrom": [10.5, 10.5, 29.0], "elements": "O O O O O Si Si O Si Si Si Si O O O O O O Si O O O Si O Si Si O Si Si O O O O O O Si O O O O Si O O O O Si Si Si O O O Si Si Si O O O O O O O Si O O O Si O O Si Si O O Hf O O O Hf Hf O O O O Hf O O Hf O O Hf O Hf O O O Hf O O O O O Hf Hf O O O O O O O Hf O O O O O O O Hf Hf Hf Hf O O O O O Hf O O Hf Hf O O Hf Hf O O Hf Hf O Hf Hf O O O Y O Lu Y O Lu O Y O Y O O O Y O O O O Y", "tags": "00011101110100101100001110110011101000110001010010101100001001111000111112211211212111211122221112222112222221121112112221112222221211211211122111111111111111111111", "positions_angstrom": [[0.65, 7.372, 8.595], [7.923, 1.244, 8.823], [8.606, 9.774, 5.81], [2.833, 9.377, 19.33], [3.093, 10.028, 10.53], [8.335, 6.383, 9.751], [7.054, 9.508, 6.253], [7.546, 5.73, 11.008], [7.98, 2.858, 9.182], [4.9, 7.109, 11.904], [3.577, 5.791, 7.185], [5.644, 0.566, 13.613], [9.646, 9.429, 8.118], [1.666, 3.479, 5.258], [9.038, 7.819, 10.166], [0.365, 2.667, 7.356], [1.149, 3.824, 9.614], [2.049, 5.856, 10.923], [6.63, 6.561, 6.988], [2.725, 1.775, 6.88], [2.504, 6.864, 6.586], [7.392, 6.573, 8.433], [5.707, 5.193, 15.962], [5.955, 3.906, 12.388], [6.243, 4.716, 10.993], [6.426, 0.661, 8.561], [5.547, 0.361, 9.853], [10.283, 4.169, 10.366], [10.016, 9.482, 6.55], [9.395, 3.806, 5.486], [9.234, 2.913, 10.198], [9.579, 5.387, 9.55], [4.774, 0.575, 12.222], [0.58, 0.2, 6.367], [1.728, 1.683, 13.983], [1.262, 1.297, 7.37], [8.175, 3.65, 7.799], [7.003, 2.709, 5.559], [6.652, 3.559, 9.889], [5.134, 8.554, 11.153], [0.353, 3.848, 6.21], [1.536, 0.612, 8.798], [5.041, 6.431, 7.277], [2.522, 4.588, 13.205], [3.737, 4.37, 6.44], [2.237, 6.014, 12.525], [5.783, 1.675, 5.868], [3.136, 2.977, 5.874], [1.39, 1.337, 11.415], [4.432, 2.27, 5.141], [6.331, 4.027, 15.001], [7.929, 3.869, 6.212], [2.529, 4.632, 9.958], [1.631, 0.196, 10.337], [6.676, 9.743, 7.826], [6.801, 7.912, 6.083], [5.627, 1.62, 7.503], [6.175, 0.134, 5.427], [3.46, 7.105, 12.63], [0.434, 5.36, 6.826], [0.163, 8.031, 6.133], [10.252, 8.517, 9.312], [0.544, 9.396, 10.476], [5.066, 5.849, 10.84], [0.934, 6.802, 13.129], [0.928, 6.899, 7.039], [2.892, 5.455, 8.617], [7.207, 5.324, 6.101], [4.646, 10.066, 10.916], [6.899, 3.411, 13.638], [3.51, 3.561, 10.633], [6.829, 6.432, 15.992], [4.753, 0.2, 16.659], [1.445, 0.167, 21.546], [10.19, 8.272, 23.556], [5.993, 6.969, 13.057], [8.65, 0.424, 19.351], [3.193, 1.583, 22.029], [1.421, 7.468, 17.442], [10.364, 1.329, 19.901], [6.694, 0.213, 23.5], [10.326, 4.652, 15.648], [10.191, 6.832, 22.032], [5.516, 9.771, 18.385], [4.679, 7.22, 18.036], [8.803, 5.142, 19.528], [4.941, 7.946, 21.742], [3.302, 6.984, 20.019], [1.554, 0.471, 18.868], [3.29, 4.52, 19.237], [4.942, 9.42, 23.131], [8.453, 5.418, 21.546], [3.192, 0.214, 23.502], [8.439, 7.944, 21.744], [9.991, 3.09, 16.772], [0.305, 9.322, 19.206], [6.776, 4.381, 19.678], [6.688, 8.272, 23.559], [4.942, 2.698, 21.739], [6.693, 5.462, 23.501], [4.942, 4.169, 23.129], [1.418, 7.721, 19.383], [4.543, 0.873, 14.714], [10.195, 5.463, 23.506], [3.192, 5.464, 23.504], [3.193, 8.274, 23.556], [8.453, 0.166, 21.546], [1.444, 5.416, 21.547], [10.194, 0.212, 23.504], [1.616, 0.32, 15.446], [8.504, 4.227, 17.713], [8.442, 2.695, 21.744], [1.146, 2.776, 17.867], [2.894, 0.608, 17.137], [8.735, 7.456, 13.685], [1.441, 7.945, 21.745], [10.139, 6.722, 19.811], [5.014, 5.476, 19.271], [3.19, 6.834, 22.031], [6.69, 6.833, 22.032], [1.442, 9.419, 23.131], [5.352, 8.794, 15.906], [6.377, 7.132, 19.839], [8.07, 8.918, 15.948], [4.947, 0.17, 21.546], [10.194, 3.022, 23.553], [8.442, 9.418, 23.131], [6.69, 3.024, 23.555], [1.445, 2.695, 21.742], [1.444, 4.168, 23.131], [6.926, 2.855, 18.219], [3.194, 3.023, 23.556], [2.633, 9.235, 15.118], [1.704, 3.482, 19.64], [6.691, 1.585, 22.03], [8.558, 1.676, 17.716], [5.88, 1.719, 16.995], [8.446, 4.168, 23.13], [4.618, 8.619, 19.694], [10.239, 4.01, 19.877], [6.914, 7.903, 14.515], [10.194, 1.582, 22.029], [4.943, 5.419, 21.545], [2.776, 1.776, 19.891], [6.997, 1.54, 19.81], [10.278, 2.14, 12.91], [9.754, 1.927, 15.138], [6.715, 8.14, 17.579], [10.061, 8.775, 17.049], [9.301, 0.223, 12.85], [8.531, 0.26, 14.821], [4.318, 5.759, 15.455], [3.366, 7.502, 16.163], [6.635, 9.811, 13.752], [9.758, 5.446, 13.801], [10.484, 4.271, 11.958], [-0.031, 9.584, 14.905], [6.763, 1.774, 13.692], [10.28, 8.762, 12.885], [5.631, 4.546, 17.462], [8.43, 3.704, 13.386], [8.341, 9.18, 18.495], [0.396, 0.255, 17.135], [3.163, 2.663, 12.58]]}, "run_times": ["melt and quench of 2 cells with the learned potential PET-MAD, 64 runs (164 atoms): 2,551 to 5,134 s each on 4 vCPUs (AMD EPYC, Intel Xeon).", "r²SCAN relaxation, 128 runs (164 atoms): 140 to 786 s each on 16 vCPUs (AMD EPYC, Intel Xeon).", "HSE06 single point, 4 runs (164 atoms): 558 to 772 s each on 16 vCPUs (AMD EPYC)."]}